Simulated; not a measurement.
{"formula": "MnVCl6", "space_group": "P1", "property": "effective masses", "method": {"name": "r²SCAN+U+rVV10 without spin–orbit coupling or phonons, as the bare bands' conductivity masses, averaged over each edge's carriers at 300 K", "program": "The DFT code and BoltzTraP2 26.3.1"}, "notes": ["A carrier's mass is the harmonic mean over directions.", "The distance to the next band is the least at one k-point, among the states within 0.1 eV of the edge.", "A density-of-states mass is that of one band with both spins which would hold as many carriers.", "The moments are held in their order, which a real crystal may have lost at 300 K. Another order, even of nearly the same energy, can halve or double a heavy mass.", "Values are capped at 50 mₑ. A heavier mass is only rough, and the interpolation's noise can make it far too light.", "These masses can depend strongly on the U, and with the same U two codes differed by a quarter in one of our tests. Real carriers in such a crystal may hop as small polarons, which are left out.", "Coordinates of k are in the reciprocal axes of the conventional cell.", "The remaining notes are on the crystal's structure and ground state.", "In our tests on five chlorides and bromides, the gap in r²SCAN with a U was up to 1.5 eV too narrow.", "r²SCAN+U+rVV10 can choose the wrong magnetic order, or give one to a crystal that really has none."], "caution": "Some of these results are doubtful; see the notes after them.", "structure": {"cell": {"a": 6.037, "b": 6.03, "c": 6.094, "alpha": 79.33, "beta": 71.84, "gamma": 61.99}, "sites": [["Mn", "1a", 0, 0, 0], ["V", "1a", 0.6577, 0.6572, 1.0011], ["Cl", "1a", 0.0487, 0.3389, 0.7745], ["Cl", "1a", 0.2632, 0.9735, 0.224], ["Cl", "1a", 0.4293, 0.6837, 0.7522], ["Cl", "1a", 0.5992, 0.3436, 0.2512], ["Cl", "1a", 0.7639, 0.9852, 0.7697], ["Cl", "1a", 0.9091, 0.6844, 0.2306]], "relaxed_in": "r²SCAN+U+rVV10 (U = 1.7 eV on Mn and 1 eV on V)", "starting_structure": "a guess, made by putting other elements into another crystal's structure, and relaxing or resizing it with learned potentials"}, "values": {"electron_mass_mₑ": 6.5, "electron_masses_by_direction_mₑ": {"at 13° from [01−1]": 3.0, "at 7° from [101]": 9.0, "at 14° from [1−1−1]": "over 50"}, "electron_mass_within_layers_mₑ": 6.7, "electron_density_of_states_mass_mₑ": 7.2, "effective_density_of_conduction_states_at_300_K_per_cm3": 4.8e+20, "conduction_bottom_at": "near k = (0.22, 0.33, 0.37)", "distance_to_the_next_conduction_band_of_its_spin_eV": 0.87, "distance_to_the_conduction_bottom_of_the_other_spin_eV": 2.07, "hole_mass_mₑ": 6.6, "hole_masses_by_direction_mₑ": {"at 6° from [1−1−1]": 3.3, "at 16° from [101]": 12, "at 12° from [11−1]": 16}, "hole_mass_within_layers_mₑ": 7.0, "hole_density_of_states_mass_mₑ": 6.0, "effective_density_of_valence_states_at_300_K_per_cm3": 3.7e+20, "valence_top_at": "near k = (0.24, 0.24, 0.49)", "distance_to_the_next_valence_band_of_its_spin_eV": 0.09, "distance_to_the_valence_top_of_the_other_spin_eV": 1.04}, "ground_state": {"method": "r²SCAN+U+rVV10", "program": "dft", "energy_above_hull_meV_per_atom": 0, "magnetic_order": "ferromagnetic"}, "notes_on_the_results": {"notes": ["Electrons, whose edge lies at a point near k = (0.22, 0.33, 0.37): 3.04 mₑ at 13° from [01−1], 9.03 at 7° from [101] and 53 at 14° from [1−1−1], with a harmonic mean of 6.54. Within the layers the mass runs from 4.39 mₑ at 5° from b to 14.4 at 16° from the normal to the bc plane, with a harmonic mean of 6.72. Their density-of-states mass, that of one band with both spins which would hold as many carriers as all their valleys do, is 7.19 mₑ. At the edge's own wavevector, the next band of its spin lies 0.98 eV higher. Among the states within 0.1 eV of the edge, that vertical distance falls to about 0.87 eV. The other spin's edge lies about 2.07 eV higher.", "The gap of these bands, 0.46 eV, is well under HSE06's, 1.52, but HSE06 can overstate the gaps of such compounds, so either may be the nearer.", "The real crystal may be a metal, without these band edges."], "on_the_method": {"known_error": "We have no test on magnets or on bands as narrow as its electrons' and holes', whose masses depend strongly on the functional and the U, and whose real carriers often hop as small polarons."}}, "run_times": {"this_property": ["r²SCAN+U+rVV10 single point with band energies, 5 runs (8 atoms, 288 k-points, spin-polarised): from 13 s (bands at 2 k-points) to 85 s (bands at 320 k-points) on 16 vCPUs, summing to 3.4 min.", "BoltzTraP2, band interpolation and Boltzmann transport (8 atoms, 3 bands, 425 irreducible k-points): 4 s on 4 vCPUs (AMD EPYC).", "Together these used 54 vCPU-minutes."]}}